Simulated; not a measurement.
{"formula": "SrMgF4", "space_group": "P2_1", "property": "orbital make-up of the electronic states", "method": {"name": "r²SCAN, with Löwdin's projections of the states", "program": "our DFT code", "known_error": "In our tests on 61 crystals, our DFT code and VASP agreed within 0.05 eV on a centre and 1 point on a share nine times in ten, but another choice of orbitals often changes a share by 10 to 60% of itself, and typically moves a centre by 0.1 eV, or by 0.3 for an early metal's d and 0.7 for a metal's p."}, "notes": ["Our DFT code projects the states on free atoms' orbitals, made orthogonal by Löwdin's method, and our own script averages over energy, so counts and shares are approximate.", "A shell's centre is the mean energy of the middle 80% of its filled states, over all its element's atoms, and its marks are the means around their 10% and 90% points. Its count includes its share of the bonds, so a formally empty shell has one too.", "What a shell has below the lowest energy that is counted, as in the 2s bands of N, O and F, is left out, so its count can be short.", "Energies are from the valence-band top, and states are counted down to −12 eV. A shell may have gaps between its marks, so its centre is a mean and needn't be a level. Weight in a distant band can pull a mark far out, and the centre too.", "The shares of the highest filled and the lowest empty state are means over any states that are degenerate with them. Those within 0.3 eV can differ, since a flatter band nearby can outweigh that state.", "The empty d shell of Sr is projected on for the shares, and not for the counts.", "The d shell of Sr is wide enough to take in part of the neighbours' states, so its weight in the filled states can be too high.", "The remaining notes are on the crystal's structure and ground state.", "The gap of a halide in r²SCAN is typically 25 to 35% too narrow, by our tests."], "caution": "Some of these results are doubtful; see the notes after them.", "values": {"filled_shells": {"F 2p": {"electrons_per_atom": 5.8, "centre_eV": -1.3, "lower_mark_eV": -2.5, "upper_mark_eV": -0.4}}, "shares_within_0.3_eV_of_the_valence_band_top_percent": {"F 2p": 99, "Sr 4d": 1, "the rest": 1}, "shares_within_0.3_eV_of_the_conduction_band_bottom_percent": {"Sr 4d": 7, "F 2p": 2, "the rest": 91}, "shares_of_the_highest_filled_state_percent": {"F 2p": 99, "the rest": 1}, "shares_of_the_lowest_empty_state_percent": {"Sr 4d": 6, "F 2p": 1, "the rest": 94}}, "structure": {"cell": {"a": 7.473, "b": 16.888, "c": 7.801, "beta": 105}, "sites": [["Sr", "2a", 0.1576, 0, 0.1632], ["Sr", "2a", 0.1521, 0.67, 0.6604], ["Sr", "2a", 0.1681, 0.3349, 0.6652], ["Sr", "2a", 0.1821, 0.6799, 0.1679], ["Sr", "2a", 0.2151, 0.0187, 0.683], ["Sr", "2a", 0.2318, 0.3542, 0.1828], ["Mg", "2a", 0.3263, 0.8596, 0.4563], ["Mg", "2a", 0.3262, 0.8571, 0.9559], ["Mg", "2a", 0.3319, 0.1936, 0.9598], ["Mg", "2a", 0.3387, 0.1927, 0.4557], ["Mg", "2a", 0.3383, 0.5245, 0.4621], ["Mg", "2a", 0.3428, 0.5251, 0.9584], ["F", "2a", 0.0892, 0.9198, 0.8712], ["F", "2a", 0.0958, 0.5839, 0.3864], ["F", "2a", 0.0984, 0.9248, 0.4287], ["F", "2a", 0.1006, 0.2591, 0.9276], ["F", "2a", 0.113, 0.2598, 0.3744], ["F", "2a", 0.1118, 0.5888, 0.9134], ["F", "2a", 0.16, 0.7656, 0.4276], ["F", "2a", 0.171, 0.1002, 0.4007], ["F", "2a", 0.172, 0.4334, 0.9029], ["F", "2a", 0.177, 0.0989, 0.9388], ["F", "2a", 0.2124, 0.4256, 0.446], ["F", "2a", 0.2091, 0.756, 0.9098], ["F", "2a", 0.275, 0.1906, 0.6921], ["F", "2a", 0.2763, 0.859, 0.1942], ["F", "2a", 0.3372, 0.5467, 0.7099], ["F", "2a", 0.3495, 0.507, 0.2118], ["F", "2a", 0.3821, 0.8705, 0.7192], ["F", "2a", 0.3841, 0.2072, 0.2193], ["F", "2a", 0.4206, 0.9723, 0.4557], ["F", "2a", 0.4237, 0.9681, 0.0051], ["F", "2a", 0.4312, 0.3054, 0.9497], ["F", "2a", 0.4344, 0.634, 0.4464], ["F", "2a", 0.4515, 0.2982, 0.5249], ["F", "2a", 0.4521, 0.63, 0.0381]], "relaxed_in": "r²SCAN", "starting_structure": "a measured one from the Crystallography Open Database"}, "ground_state": {"method": "r²SCAN", "program": "our DFT code", "energy_above_hull_meV_per_atom": 16, "magnetic_order": "none"}, "notes_on_the_results": {"notes": ["The rest of the states lies in shells that aren't named, such as most elements' outer s, or in no orbital, as between the atoms. At the conduction-band bottom it is so large that the named shells are a poor description. Most metals' empty p shells aren't projected on, so their neighbours' counts and shares take in part of that weight."]}, "run_times": {"this_property": ["Our DFT code, r²SCAN single point with density of states, 2 runs (72 atoms, 48 k-points, 256-point k-mesh for the density of states): 15 to 20 min each on 16 vCPUs (AMD EPYC).", "Of these, the runs added for the analysis of the shells (methods run: r²SCAN) used 5.4 vCPU-hours.", "Of these, the runs added for the analysis of the band edges (methods run: r²SCAN) used 4.0 vCPU-hours.", "A calculation may also rest on runs that weren't added for it."]}}